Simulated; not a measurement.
{"film": "amorphous Ga–Zn oxide (Ga:Zn = 1:5)", "defect": "one added H", "method": "Plane-wave PAW DFT in VASP 6.6.1, with the potentials In_d, Ga_d_GW, Zn, O and H, at 450 eV, in a periodic amorphous cell of about 72 metal atoms, made self-consistent at the one k-point (¼, ¼, ¼). Each run begins with a rough one in PBEsol, which in a charged cell gives a BRMIX warning, as it starts from neutral atoms. Every run is a single point at a structure that r²SCAN relaxed in our DFT code, in a cell that a learned potential had quenched. A defect's structure is a minimum from a search about one site. It needn't be the lowest there, nor its charge the stable one. The cell has one defect for about 100 O, and a uniform background cancels any charge. Its O are matched to the perfect film's by the least movement, which also names any vacant site, and a distance from the defect is from the nearest of that site and its H. r²SCAN and LAK are meta-GGAs, and HSE06 is a screened hybrid. A shift is a core electron's binding energy, as XPS sees it, less its element's mean in the perfect cell. An initial-state shift has no hole, and is that of the depth of r²SCAN's 1s level, for the metals too. A shift with the hole comes from the cost in total energy of taking an electron from one atom's O 1s, In 3d, Ga 2p or Zn 2p shell and out of the cell, while the valence electrons relax, without spin, and the atoms and the other core electrons are held. That cost less the 1s level's depth is set against its mean over eight O, or two atoms of that metal, drawn at random from the perfect cell, and the difference is added to the initial-state shift. A defect's cell is aligned with the perfect one on the levels of the half of the atoms that lie furthest from the defect. The atoms described are any hydroxyl's O, the nearest metal to any H on metal and, where electrons are trapped, the nearby metal or pair of metals whose spheres gain most s electrons in r²SCAN. Beside an H, those must also match the metals that hold the electrons in our DFT code. If that leaves no O or no metal, the most changed one is added, which is that within 4 Å whose 1s level the defect moves most, up or down. In, Ga and Zn count as bonded to O within 2.65, 2.35 and 2.5 Å, and to H within 2.45, 2.2 and 2.25, and H to O within 1.3.", "film's_making": "The film is modelled by 7 cubic, periodic and stoichiometric cells of 150 atoms, with no surface and no hydrogen of their own. A learned potential cooled each from a melt, at 30 K/ps from 1,900 to 700 K, at no pressure. Most compositions were cooled more slowly, but those like this one then tend to crystallise. 1 more of this film's cells was dropped for beginning to crystallise. r²SCAN relaxed the cells to zero pressure, though a cube keeps a shear stress of about 1 GPa, and aged them: it put a vacancy (neutral, and +2) or a proton at each O, or a hydride beside each metal atom, relaxed, undid that and relaxed again, and kept any form that was over 0.04 eV lower with no O–O or metal–metal bond. A wider search can still find lower ones. A sputtered or ALD film isn't made so, and its structure may differ.", "known_errors": "An initial-state shift can have the wrong sign beside a defect: in our first 450 or so defects, r²SCAN's hole added 0.4 to 1.0 eV at a hydroxyl, and took 0.3 to 1.0 eV from a metal with trapped electrons, 0.2 ± 0.1 from a hydride's metal and 0.1 ± 0.2 from an O beside a vacancy. Beside a charged defect that was alone, with no free carriers, the shifts would be roughly 0.2 eV higher for each positive charge and lower for each negative one, which can be 100% of them, and that isn't added. The few drawn atoms leave the zero of the shifts with a hole unsure by about 0.04 eV, or 8% of a shift of 0.5 eV. In five defects' cells, a cutoff of 600 eV or four k-points moved r²SCAN's shifts by at most 0.01 eV, or 2% of their mean size. Between gases, such shifts were within about 5% of those of PySCF with all electrons, though each metal had only two or three gases. No larger cell was tried, and no second code has repeated a film.", "lab_check": "Against hydroxyls' measured O 1s shifts in eight crystalline hydroxides and oxyhydroxides, r²SCAN's were 14% (0.16 eV) off on average, mostly too small, which passes our bar of 25%. LAK's and HSE06's were 12% off. In amorphous InGaZnO₄, ZnGa₂O₄ and ZnAl₂O₄, seven separations of O 1s from a metal's line, less the same in that metal's own oxide, were 92% (0.23 eV) off in r²SCAN, which misses that bar, though the sources themselves scatter by 0.1 to 0.3 eV. The shifts of metal–metal bonds in GaSe and InSe had the right sign and were 33% too small, but are too few for a test. No shift at a vacancy or a hydride was checked.", "series": "XPS shifts: added H atoms in amorphous Ga–Zn oxide (Ga:Zn = 1:5)", "cell": {"name": "cell 1, site 107", "atoms_with_no_defect": "Ga12 Zn60 O78", "side_Å": 12.43, "film's_density_g/cm³": 5.27}, "charge": "−1", "hydrogen_is": "H on metal", "atoms_within_4_Å_of_the_defect_or_described_below,_by_their_numbers_in_this_cell,_xyz_in_Å": "H 150: 0.00 0.00 0.00; Zn 50: 0.12 1.34 -0.92; Zn 18: -1.25 -1.03 0.65; Zn 46: 1.68 -0.59 1.34; O 108: 0.74 0.63 2.46; O 100: -2.08 -1.39 -1.08; O 105: 1.68 -2.19 -0.01; Zn 40: -0.95 1.45 2.18; O 107: -1.99 2.20 0.55; O 149: -2.30 -0.09 2.06; O 148: 1.72 1.49 -2.14; O 88: 0.21 -1.10 -2.94; O 115: -1.40 1.49 -2.43; O 129: 0.62 3.12 -0.30; Zn 24: -1.65 -0.47 -2.74; O 111: -1.01 -2.72 1.46; O 90: 3.43 0.04 0.31; Zn 12: 0.38 -3.59 0.47; Zn 61: 2.04 -2.38 -1.88; Ga 11: 1.48 0.15 -3.38; Zn 68: 3.47 0.61 -1.50; Zn 49: -2.60 2.50 -1.31; Zn 26: -3.56 1.16 1.23", "about_this_form": ["This form came from a search for H on metal, which usually isn't the lowest at this charge: in r²SCAN a hydroxyl beside a metal–metal bond is often lower.", "The film doesn't go back once this defect is undone, so its changes include a lasting rearrangement."], "atoms": [{"line": "O 1s of atom 108", "is": "the most changed O within 4 Å", "neighbours_(and_how_many_O_each_metal_has)": "Zn at 1.90 Å (4 O), Zn at 1.91 Å (4 O), Zn at 1.93 Å (4 O)", "from_the_defect_Å": 2.64, "in_the_perfect_film": "Zn at 1.93 Å (4 O), Zn at 1.96 Å (4 O), Zn at 1.99 Å (4 O), Zn at 2.02 Å (4 O)", "moved_from_there_Å": 1.72, "initial-state_shift_in_r²SCAN_eV": -0.68, "of_which_the_change_from_the_perfect_film_eV": -1.08, "shift_with_the_hole_eV": {"r²SCAN": -0.88, "LAK": -0.9, "HSE06": -0.96}}, {"line": "Zn 2p of atom 50", "is": "the nearest metal to an H on metal", "neighbours": "O at 1.96, 2.02 and 2.15 Å; H at 1.62 Å; nearest metal Zn at 2.81 Å", "from_the_defect_Å": 1.62, "in_the_perfect_film": "O at 1.96, 1.97, 2.01 and 2.17 Å; nearest metal Zn at 2.79 Å", "moved_from_there_Å": 0.13, "initial-state_shift_in_r²SCAN_eV": 0.66, "of_which_the_change_from_the_perfect_film_eV": 0.5, "shift_with_the_hole_eV": {"r²SCAN": 0.48, "LAK": 0.49, "HSE06": 0.45}}], "other_atoms_within_4_Å": {"columns": "the atom (and its neighbours), its distance from the defect in Å, its initial-state shift in r²SCAN, and the change in that from the perfect film, in eV", "rows": ["Zn 18 (3 O and 1 H, was 4 O) 1.75 0.07 0.55", "Zn 46 (4 O and 1 H, was 4 O) 2.23 -0.12 0.00", "O 100 (Zn4) 2.73 -0.23 -0.10", "O 105 (Zn4) 2.76 -0.43 -0.11", "Zn 40 (4 O) 2.78 -0.21 -0.48", "O 107 (Zn4) 3.02 -0.04 0.09", "O 149 (Zn4) 3.09 -0.12 0.07", "O 148 (GaZn3) 3.12 0.00 -0.06", "O 88 (GaZn3) 3.14 -0.34 -0.09", "O 115 (GaZn3) 3.17 0.50 0.01", "O 129 (Zn4) 3.20 -0.19 0.17", "Zn 24 (4 O) 3.24 -0.30 -0.08", "O 111 (Zn3) 3.25 -0.94 -0.22", "O 90 (Zn4) 3.44 -0.31 -0.20", "Zn 12 (4 O) 3.64 -0.56 -0.27", "Zn 61 (5 O) 3.66 -0.14 -0.01", "Ga 11 (4 O) 3.69 -0.34 -0.03", "Zn 68 (4 O) 3.83 -0.02 0.03", "Zn 49 (4 O) 3.84 0.36 0.10", "Zn 26 (4 O) 3.94 0.16 0.04"]}, "initial-state_shifts_in_r²SCAN_of_the_cell's_78_O": {"mean_change_from_the_perfect_film_of_the_11_within_4_Å_eV": -0.14, "greatest_eV": {"here": 1.15, "at_the_same_sites_in_the_perfect_film": 1.13}, "number_over_+0.8_eV": {"here": 1, "at_the_same_sites_in_the_perfect_film": 1}}, "rough_addition_to_the_shifts_beside_the_defect_if_it_were_alone,_with_no_background_or_free_carriers,_as_a_point_charge_in_the_film's_calculated_static_permittivity_eV": -0.24, "mean_seconds_for_one_hole_on_16_vCPUs,_with_the_last_two_starting_from_r²SCAN's_orbitals": {"the start in PBEsol": 140, "r²SCAN": 156, "LAK": 180, "HSE06": 1596}, "run_times": ["r²SCAN ground state, with core levels and field gradients, in VASP, 2 runs (150 to 151 atoms): 283 to 291 s each on 16 vCPUs (AMD EPYC, Intel Xeon).", "single points with a core hole in r²SCAN, then LAK, then HSE06, in VASP, 2 runs (151 atoms): 1,820 to 2,327 s each on 16 vCPUs (AMD EPYC, Intel Xeon).", "LAK ground state, with core levels and field gradients, in VASP (151 atoms): 539 s on 16 vCPUs (Intel Xeon).", "HSE06 ground state, with core levels and field gradients, in VASP (151 atoms): 2,472 s on 16 vCPUs (Intel Xeon)."]}